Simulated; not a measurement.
{"formula": "LuRu2", "space_group": "P6_3/mmc", "property": "phonon-limited electrical resistivity", "method": {"name": "An attempt at harmonic phonons and their coupling to each spin's electrons by linear response in PBEsol, without spin–orbit coupling", "program": "dft", "known_error": "It leaves out magnons and disorder of the spins, and in our tests it gave 0.24 to 0.79 times the measured resistivities of seven magnets that are ordered at 300 K, and Fe's current a polarisation of 21%, against 77% measured in a film (arXiv:2412.20531)."}, "notes": ["It's in PBEsol since we don't run r²SCAN's linear response on magnets."], "caution": "The crystal's structure or ground state is in some doubt; see the notes after the results.", "values": {"resistivity_300K_microohm_cm": null}, "structure": {"cell": {"a": 5.177, "c": 8.783}, "sites": [["Lu", "4f", "1/3", "2/3", 0.067], ["Ru", "2a", 0, 0, 0], ["Ru", "6h", 0.8284, 0.6568, 0.25]], "relaxed_in": "r²SCAN", "starting_structure": "a calculated one from the Materials Project"}, "ground_state": {"method": "r²SCAN", "program": "dft", "energy_above_hull_meV_per_atom": 0, "magnetic_order": "ferromagnetic", "kind_of_order_is_decided_in_this_method": false}, "notes_on_the_results": {"notes": ["No value is given. PBEsol loses its moments, so the response would be of another state than the ground state's. Either state may be the real one.", "The remaining notes are on the crystal's structure and ground state.", "Learned potentials relaxed some other structures of this formula and put them higher, and DFT didn't calculate them, so one may still be lower.", "The magnetic order is undecided, since the lowest states are too close to rank with confidence. DFT often gives a metal weak moments that the real one lacks, so this one's may not be real."]}, "run_times": {"this_property": ["PBEsol single point, 3 runs (12 atoms): from 12 s (75 k-points, spin-polarised) to 70 s (600 k-points, spin-polarised) on 4 vCPUs (Intel Xeon), summing to 1.9 min.", "PBEsol relaxation (12 atoms, 245 k-points, 6 steps): 33 s on 4 vCPUs (Intel Xeon).", "Together these used 9.9 vCPU-minutes."]}}